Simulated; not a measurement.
{"formula": "Hf2CuSi4", "space_group": "Cmcm", "property": "vacancy", "of": {"defect": "Si vacancy", "site": ["Si", "4c", 0, 0.4759, 0.25], "charge": 0}, "method": {"name": "r²SCAN supercell, relaxed in a fixed cell", "program": "dft", "known_error": "In 25 pure metals the vacancy's energy was 0.3 eV from the measured one on average and up to 1.1 eV off; no alloy or metallic compound was checked, and of magnetic compounds only two oxides, whose O vacancies were 0.3 and 0.9 eV too high."}, "notes": ["It is in a supercell of 70 atoms that repeats every 8.2 Å.", "An element's sites are numbered in the order in which the structure lists them.", "The values leave out spin–orbit coupling."], "caution": "Some of these results are doubtful; see the notes after them.", "structure": {"cell": {"a": 3.662, "b": 32.474, "c": 3.654}, "sites": [["Hf", "4c", 0, 0.0468, 0.25], ["Hf", "4c", 0, 0.3236, 0.25], ["Cu", "4c", 0, 0.75, 0.25], ["Si", "4c", 0, 0.203, 0.25], ["Si", "4c", 0, 0.4759, 0.25], ["Si", "4c", 0, 0.6122, 0.25], ["Si", "4c", 0, 0.8876, 0.25]], "relaxed_in": "r²SCAN", "starting_structure": "a calculated one from the Materials Project"}, "values": {"formation_energy_with_its_atom_put_in_its_element_eV": 1.05, "the_same_with_no_atom_moved_eV": 1.47, "element_as": "Si (space group Fd-3m)", "change_of_net_moment_muB": 0.0}, "ground_state": {"method": "r²SCAN", "program": "dft", "energy_above_hull_meV_per_atom": 3, "magnetic_order": "none"}, "notes_on_the_results": {"notes": ["Of the sites that DFT relaxed, the cheapest is Si2.", "Relaxing moves the nearest atoms: 2 Si by 0.27 Å inwards; 4 Hf by 0.04 Å outwards.", "A learned potential (PET-OMat) gave DFT its first guesses, and found no other low minimum by pushing the atoms around this vacancy. Also relaxed: Si4, 0.91 eV higher (its largest move is Si's 0.10 Å); Si1, 0.95 eV higher (its largest move is Cu's 0.12 Å); Si3, 0.98 eV higher (its largest move is Si's 0.08 Å). That comparison is only on the relaxation's coarser k-points.", "The crystal lies above a mixture that has elemental Si, so Si's chemical potential in it may be above the element's, which would raise the energy by as much."]}, "run_times": {"this_property": ["The learned potential PET-OMat, relaxations of a supercell with a vacancy (69 atoms, 4 defect positions): 36 s on 16 vCPUs (Intel Xeon).", "r²SCAN relaxation in a fixed cell, 5 runs (16 k-points): from 50 s (70 atoms, 4 steps) to 86 s (69 atoms, 5 steps) on 16 vCPUs, summing to 5.8 min.", "r²SCAN single point, 14 runs: from 42 s (14 atoms, 735 k-points) to 5.2 min (69 atoms, 147 k-points) on 16 vCPUs, summing to 26 min.", "r²SCAN single point (14 atoms, 80 k-points): 13 s on 4 vCPUs (Intel Xeon).", "Together these used 8.8 vCPU-hours.", "Its runs, timed or not, include those on the perfect crystal, but not any shared ones behind its element's energy."]}}